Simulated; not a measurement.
{"formula": "Ge", "space_group": "Fd-3m", "property": "sound and Debye temperature", "units": {"Debye temperature": "K", "longitudinal speed of sound": "km/s", "transverse speed of sound": "km/s"}, "notes": ["The starting structure is a measured one from the Crystallography Open Database, with 2 atoms in the primitive cell.", "A method without structure_from relaxed the crystal itself. Its time sums all of its runs on this crystal, with any search of magnetic orders. A method with structure_from starts from that ground state, whose runs its time leaves out, and so does one with relaxed_again_from, which then relaxes the crystal by its own method. Runs on elements and free atoms, which many crystals share, are mostly left out too. Machines differ, so like runs' times can differ severalfold. K-points are counted before symmetry."], "calculated": {"the local density approximation": [{"method": "LDA, from the elastic constants", "program": "our DFT code", "structure_from": "LDA", "calculation": "Christoffel's equation for sound", "values": {"longitudinal speed of sound": 5.08, "transverse speed of sound": 3.07, "Debye temperature": 358}, "vCPU_hours": 0.4, "longest_run": "Our DFT code, LDA relaxation in a fixed cell for the elastic constants (2 atoms, 21×21×21 k-mesh, 3 steps): 77 s on 16 vCPUs (Intel Xeon)"}], "GGAs": [{"method": "AM05, from the elastic constants", "program": "VASP 6.6.1", "structure_from": "AM05", "calculation": "Christoffel's equation for sound", "values": {"longitudinal speed of sound": 5.01, "transverse speed of sound": 3.07, "Debye temperature": 353}}, {"method": "BLYP, from the elastic constants", "program": "our DFT code", "structure_from": "BLYP", "calculation": "Christoffel's equation for sound", "values": {"longitudinal speed of sound": 4.61, "transverse speed of sound": 2.92, "Debye temperature": 323}, "vCPU_hours": 0.15, "longest_run": "Our DFT code, BLYP relaxation in a fixed cell for the elastic constants (2 atoms, 20×20×20 k-mesh, 3 steps): 25 s on 16 vCPUs (Intel Xeon)"}, {"method": "PBE, from the elastic constants", "program": "our DFT code", "structure_from": "PBE", "calculation": "Christoffel's equation for sound", "values": {"longitudinal speed of sound": 4.87, "transverse speed of sound": 3.0, "Debye temperature": 340}, "vCPU_hours": 0.093, "longest_run": "Our DFT code, PBE relaxation in a fixed cell for the elastic constants (2 atoms, 20×20×20 k-mesh, 3 steps): 12 s on 16 vCPUs (Intel Xeon)"}, {"method": "PBEsol, from the elastic constants", "program": "our DFT code", "structure_from": "PBEsol", "calculation": "Christoffel's equation for sound", "values": {"longitudinal speed of sound": 5.0, "transverse speed of sound": 3.03, "Debye temperature": 349}, "vCPU_hours": 0.084, "longest_run": "Our DFT code, PBEsol relaxation in a fixed cell for the elastic constants (2 atoms, 20×20×20 k-mesh, 3 steps): 11 s on 16 vCPUs (Intel Xeon)"}, {"method": "revPBE, from the elastic constants", "program": "our DFT code", "structure_from": "revPBE", "calculation": "Christoffel's equation for sound", "values": {"longitudinal speed of sound": 4.82, "transverse speed of sound": 3.0, "Debye temperature": 337}, "vCPU_hours": 0.16, "longest_run": "Our DFT code, revPBE relaxation in a fixed cell for the elastic constants (2 atoms, 20×20×20 k-mesh, 3 steps): 27 s on 16 vCPUs (Intel Xeon)"}, {"method": "RPBE, from the elastic constants", "program": "our DFT code", "structure_from": "RPBE", "calculation": "Christoffel's equation for sound", "values": {"longitudinal speed of sound": 4.8, "transverse speed of sound": 2.99, "Debye temperature": 336}, "vCPU_hours": 0.16, "longest_run": "Our DFT code, RPBE relaxation in a fixed cell for the elastic constants (2 atoms, 20×20×20 k-mesh, 3 steps): 28 s on 16 vCPUs (Intel Xeon)"}], "GGAs with dispersion forces": [{"method": "BEEF-vdW, from the elastic constants", "program": "VASP 6.6.1", "structure_from": "BEEF-vdW", "calculation": "Christoffel's equation for sound", "values": {"longitudinal speed of sound": 4.8, "transverse speed of sound": 2.98, "Debye temperature": 335}}, {"method": "optB86b-vdW, from the elastic constants", "program": "VASP 6.6.1", "structure_from": "optB86b-vdW", "calculation": "Christoffel's equation for sound", "values": {"longitudinal speed of sound": 4.92, "transverse speed of sound": 3.01, "Debye temperature": 344}}, {"method": "optB88-vdW, from the elastic constants", "program": "VASP 6.6.1", "structure_from": "optB88-vdW", "calculation": "Christoffel's equation for sound", "values": {"longitudinal speed of sound": 4.85, "transverse speed of sound": 2.98, "Debye temperature": 339}}, {"method": "PBE+D3, from the elastic constants", "program": "our DFT code", "structure_from": "PBE+D3", "calculation": "Christoffel's equation for sound", "values": {"longitudinal speed of sound": 4.94, "transverse speed of sound": 3.03, "Debye temperature": 347}, "vCPU_hours": 0.058, "longest_run": "Our DFT code, PBE+D3 relaxation in a fixed cell for the elastic constants (2 atoms, 20×20×20 k-mesh, 2 steps): 7 s on 16 vCPUs (AMD EPYC)"}, {"method": "rev-vdW-DF2, from the elastic constants", "program": "VASP 6.6.1", "structure_from": "rev-vdW-DF2", "calculation": "Christoffel's equation for sound", "values": {"longitudinal speed of sound": 4.89, "transverse speed of sound": 3.0, "Debye temperature": 342}}, {"method": "revPBE+D3, from the elastic constants", "program": "our DFT code", "structure_from": "revPBE+D3", "calculation": "Christoffel's equation for sound", "values": {"longitudinal speed of sound": 4.97, "transverse speed of sound": 3.05, "Debye temperature": 351}, "vCPU_hours": 0.093, "longest_run": "Our DFT code, revPBE+D3 relaxation in a fixed cell for the elastic constants (2 atoms, 20×20×20 k-mesh, 2 steps): 13 s on 16 vCPUs (Intel Xeon)"}, {"method": "rVV10, from the elastic constants", "program": "VASP 6.6.1", "structure_from": "rVV10", "calculation": "Christoffel's equation for sound", "values": {"longitudinal speed of sound": 4.73, "transverse speed of sound": 2.89, "Debye temperature": 325}}, {"method": "vdW-DF-cx, from the elastic constants", "program": "VASP 6.6.1", "structure_from": "vdW-DF-cx", "calculation": "Christoffel's equation for sound", "values": {"longitudinal speed of sound": 4.99, "transverse speed of sound": 3.02, "Debye temperature": 348}}, {"method": "vdW-DF2, from the elastic constants", "program": "VASP 6.6.1", "structure_from": "vdW-DF2", "calculation": "Christoffel's equation for sound", "values": {"longitudinal speed of sound": 4.39, "transverse speed of sound": 2.74, "Debye temperature": 300}}, {"method": "vdW-DF3-opt2, from the elastic constants", "program": "VASP 6.6.1", "structure_from": "vdW-DF3-opt2", "calculation": "Christoffel's equation for sound", "values": {"longitudinal speed of sound": 4.9, "transverse speed of sound": 3.0, "Debye temperature": 343}}], "meta-GGAs": [{"method": "LAK, from the elastic constants", "program": "VASP 6.6.1", "structure_from": "LAK", "calculation": "Christoffel's equation for sound", "values": {"longitudinal speed of sound": 4.99, "transverse speed of sound": 3.04, "Debye temperature": 345}}, {"method": "MS2, from the elastic constants", "program": "VASP 6.6.1", "structure_from": "MS2", "calculation": "Christoffel's equation for sound", "values": {"longitudinal speed of sound": 5.24, "transverse speed of sound": 3.19, "Debye temperature": 371}}, {"method": "OFR2, from the elastic constants", "program": "VASP 6.6.1", "structure_from": "OFR2", "calculation": "Christoffel's equation for sound", "values": {"longitudinal speed of sound": 5.03, "transverse speed of sound": 3.19, "Debye temperature": 368}}, {"method": "revTPSS, from the elastic constants", "program": "VASP 6.6.1", "structure_from": "revTPSS", "calculation": "Christoffel's equation for sound", "values": {"longitudinal speed of sound": 5.02, "transverse speed of sound": 3.05, "Debye temperature": 351}}, {"method": "r²SCAN+D3, from the elastic constants", "program": "our DFT code", "structure_from": "r²SCAN+D3", "calculation": "Christoffel's equation for sound", "values": {"longitudinal speed of sound": 5.27, "transverse speed of sound": 3.24, "Debye temperature": 375}, "vCPU_hours": 0.11, "longest_run": "Our DFT code, r²SCAN+D3 relaxation in a fixed cell for the elastic constants (2 atoms, 21×21×21 k-mesh, 2 steps): 12 s on 16 vCPUs (Intel Xeon)"}, {"method": "r²SCAN+D4, from the elastic constants", "program": "our DFT code", "structure_from": "r²SCAN+D4", "calculation": "Christoffel's equation for sound", "values": {"longitudinal speed of sound": 5.26, "transverse speed of sound": 3.24, "Debye temperature": 374}, "vCPU_hours": 0.28, "longest_run": "Our DFT code, r²SCAN+D4 relaxation in a fixed cell for the elastic constants (2 atoms, 21×21×21 k-mesh, 2 steps): 47 s on 16 vCPUs (Intel Xeon)"}, {"method": "r²SCAN+rVV10, from the elastic constants", "program": "our DFT code", "structure_from": "r²SCAN+rVV10", "calculation": "Christoffel's equation for sound", "values": {"longitudinal speed of sound": 5.26, "transverse speed of sound": 3.22, "Debye temperature": 373}, "vCPU_hours": 0.19, "longest_run": "Our DFT code, r²SCAN+rVV10 relaxation in a fixed cell for the elastic constants (2 atoms, 21×21×21 k-mesh, 2 steps): 33 s on 16 vCPUs (Intel Xeon)"}, {"method": "r²SCAN, from the elastic constants", "program": "our DFT code", "structure_from": "r²SCAN", "calculation": "Christoffel's equation for sound", "values": {"longitudinal speed of sound": 5.24, "transverse speed of sound": 3.23, "Debye temperature": 372}, "vCPU_hours": 0.1, "longest_run": "Our DFT code, r²SCAN relaxation in a fixed cell for the elastic constants (2 atoms, 20×20×20 k-mesh, 3 steps): 12 s on 16 vCPUs (Intel Xeon)"}, {"method": "r²SCAN, from the elastic constants", "program": "VASP 6.6.1", "structure_from": "r²SCAN", "calculation": "Christoffel's equation for sound", "values": {"longitudinal speed of sound": 5.26, "transverse speed of sound": 3.23, "Debye temperature": 372}}, {"method": "SCAN, from the elastic constants", "program": "VASP 6.6.1", "structure_from": "SCAN", "calculation": "Christoffel's equation for sound", "values": {"longitudinal speed of sound": 5.22, "transverse speed of sound": 3.2, "Debye temperature": 368}}], "hybrid functionals": [{"method": "B3LYP, from the polycrystal's moduli", "program": "our DFT code", "structure_from": "B3LYP", "calculation": "small strains in a hybrid", "notes": ["Our DFT code strained the relaxed crystal in B3LYP. Its stresses are corrected for a coarse k-mesh by runs of r²SCAN.", "With unscreened exchange a metal's shear constants may be further off."], "caution": "Some of these results are doubtful; see the notes after them.", "values": {"Debye temperature": 367}, "vCPU_hours": 2.1, "longest_run": "Our DFT code, B3LYP relaxation in a fixed cell for the elastic constants (2 atoms, 1,024 k-points, 4 steps): 3.6 min on 16 vCPUs (AMD EPYC)", "notes_on_the_results": {"notes": ["r²SCAN has next to no gap there, so that correction is rough.", "With 1,331 k-points on the coarse mesh in place of 1,024, the bulk and shear moduli are 61.4 and 53.2 GPa, and single strains' stiffnesses move by up to 2%."]}}, {"method": "HSE06+D3, from the polycrystal's moduli", "program": "our DFT code", "structure_from": "HSE06+D3", "calculation": "small strains in HSE06", "notes": ["Our DFT code strained the relaxed crystal in HSE06+D3. Its stresses are corrected for a coarse k-mesh by runs of r²SCAN+rVV10."], "values": {"Debye temperature": 384}, "vCPU_hours": 0.22, "longest_run": "Our DFT code, HSE06+D3 relaxation in a fixed cell for the elastic constants (2 atoms, 6×6×6 k-mesh, 1 step): 32 s on 16 vCPUs (Intel Xeon)"}, {"method": "HSE06, from the polycrystal's moduli", "program": "our DFT code", "structure_from": "HSE06", "calculation": "small strains in HSE06", "notes": ["Our DFT code strained the relaxed crystal in HSE06. Its stresses are corrected for a coarse k-mesh by runs of r²SCAN."], "values": {"Debye temperature": 378}, "vCPU_hours": 0.6, "longest_run": "Our DFT code, r²SCAN relaxation in a fixed cell for the elastic constants (2 atoms, 20×20×20 k-mesh, 3 steps): 51 s on 16 vCPUs (Intel Xeon)"}, {"method": "HSEsol, from the polycrystal's moduli", "program": "our DFT code", "structure_from": "HSEsol", "calculation": "small strains in a hybrid", "notes": ["Our DFT code strained the relaxed crystal in HSEsol. Its stresses are corrected for a coarse k-mesh by runs of r²SCAN."], "values": {"Debye temperature": 382}, "vCPU_hours": 0.25, "longest_run": "Our DFT code, HSEsol relaxation in a fixed cell for the elastic constants (2 atoms, 6×6×6 k-mesh, 2 steps): 24 s on 16 vCPUs (AMD EPYC)"}, {"method": "PBE0, from the polycrystal's moduli", "program": "our DFT code", "structure_from": "PBE0", "calculation": "small strains in a hybrid", "notes": ["Our DFT code strained the relaxed crystal in PBE0. Its stresses are corrected for a coarse k-mesh by runs of r²SCAN."], "values": {"Debye temperature": 380}, "vCPU_hours": 0.31, "longest_run": "Our DFT code, r²SCAN relaxation in a fixed cell for the elastic constants (2 atoms, 20×20×20 k-mesh, 3 steps): 31 s on 16 vCPUs (AMD EPYC)"}, {"method": "r²SCAN0, from the polycrystal's moduli", "program": "our DFT code", "structure_from": "r²SCAN0", "calculation": "small strains in a hybrid", "notes": ["Our DFT code strained the relaxed crystal in r²SCAN0. Its stresses are corrected for a coarse k-mesh by runs of r²SCAN."], "values": {"Debye temperature": 394}, "vCPU_hours": 0.48, "longest_run": "Our DFT code, r²SCAN0 relaxation in a fixed cell for the elastic constants (2 atoms, 6×6×6 k-mesh, 2 steps): 34 s on 16 vCPUs (AMD EPYC)"}, {"method": "r²SCANh, from the polycrystal's moduli", "program": "our DFT code", "structure_from": "r²SCANh", "calculation": "small strains in a hybrid", "notes": ["Our DFT code strained the relaxed crystal in r²SCANh. Its stresses are corrected for a coarse k-mesh by runs of r²SCAN."], "values": {"Debye temperature": 383}, "vCPU_hours": 0.46, "longest_run": "Our DFT code, r²SCANh relaxation in a fixed cell for the elastic constants (2 atoms, 6×6×6 k-mesh, 2 steps): 41 s on 16 vCPUs (AMD EPYC)"}]}}